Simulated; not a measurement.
{"title": "Diffusion of W through Mo₃Si, by Mo vacancies", "series": ["Guests in Mo₃Si, on the Mo site", "W in silicides, on a metal's site"], "method": "Plane-wave PAW DFT in our DFT code, in a neutral periodic cell of the ideal crystal, of fixed size, at 0 K, with no zero-point energy or spin–orbit coupling. The learned potential PET-MAD-S 1.6 proposed starting structures, and gives none of the values. r²SCAN relaxed them with quicker settings: a 2×2×2 k-mesh, a smearing of 0.2 eV, coarser grids, larger cores for a host's late metals, and plane waves that fade out around 390 eV. r²SCAN's energies are single points at those structures, on a 5×5×5 mesh (interpolated from a coarser one) with that cutoff at 450 eV and a search for lower electronic and magnetic states, and are extrapolated from a smearing of 0.1 eV to none. PBEsol, RPBE and optB86b-vdW gave single points on the coarse mesh, with spin only where r²SCAN has moments and with those structures stretched to each one's own lattice, and take r²SCAN's correction for the mesh.", "search": "The potential found 8 forms and tried 66 paths between them. r²SCAN then made 9 relaxations, screened the saddles that could matter by single points, and made 9 climbing-image elastic bands, from bent starts. No saddle's vibrations were calculated. The search allows one vacancy, within 4.6 Å of the guest, and at most one host atom on a wrong site, so it leaves out clusters of vacancies. This is diffusion through the perfect lattice, while in a real film grain boundaries are often much faster.", "definitions": "The migration barrier is the highest saddle of the lowest path found on which the guest can travel without end, over the defect's lowest form. The pair has to travel as a whole, so the vacancy must also get round the guest, or leave it and come back. A binding energy is positive where the two attract. The activation energies are the highest saddle over the lone guest on its site, with and without the cost of making the vacancy, and hold at low temperature while few guests are paired. But where a vacancy costs less than the binding energy, most guests on these sites are paired in equilibrium, so the one with equilibrium vacancies counts from the pair, and equals the migration barrier. Clusters aren't allowed for. A guest that prefers another sort of site has to pay that difference too. A removed host atom goes to a reservoir at either of two limits. Each is where the host meets that pure element (body-centred cubic Mo; diamond-cubic Si) or, if that comes first, where the other element's vacancies cost nothing. Each method has its own limits, which are named as in r²SCAN. These are outer bounds, which ignore antisites, the host's other compounds and any that the guest would form. A relaxation volume is by how much the defect would swell a free crystal, and directions are on the conventional cell's three axes.", "known_errors": "Against measurements, the main method's activation energies with equilibrium vacancies, taken at a pure element's chemical potential or midway between the two and not at these records' narrower limits, were 51% off on average (2.25 eV, and at worst 101% too high, for Mo in MoSi₂) for 10 cases in TiC, ZrC, NbC, NiAl, MoSi₂, TiSi₂, CoSi₂ and TiN, and 9 were too high. That misses our mark for the values. The other functionals erred alike. The cell's size and the search's limits explain a part. The rest, which wasn't tested, is probably that real samples are off stoichiometry, and diffuse by clusters of defects or along boundaries. So diffusion in a real film may be many decades faster. The barrier wasn't checked apart from the other terms. In tests, a final mesh 1.6 times as dense moved 9 barriers by 0.01 eV on average (0.4% of their size, and 0.03 eV at most), and 21 vacancies' formation energies by 0.03 eV on average (1.4% of their size, and 0.13 eV at most). Cells of twice the size moved 14 barriers by 0.09 eV on average (3.0% of their size, and 0.39 eV at most), and 12 vacancies' formation energies by 0.07 eV on average (2.3% of their size, and 0.29 eV at most). VASP in our DFT code's place moved 7 barriers by 0.01 eV on average (0.3% of their size, and 0.02 eV at most), and 4 vacancies' formation energies by 0.01 eV on average (0.3% of their size, and 0.02 eV at most). The search can miss a lower path or form. Of 53 routes that a test searched again, twice as hard and with other potentials, 4 ended with a saddle or a resting form over 0.1 eV lower, and 2 with one that much higher, by up to 23% of the barrier. Binding energies are less sure in proportion. The denser mesh moved 7 of them by 0.03 eV on average (9% of their size, and 0.06 eV at most), and the larger cells moved 10 by 0.04 eV (10%, and 0.14 eV at most).", "doubts": ["Some of these results are doubtful; see the notes after them."], "host": {"name": "Mo₃Si", "structure": "Cr₃Si type (A15)", "space_group": "Pm-3n (223)", "r²SCAN lattice constants, Å": [4.884, 4.884, 4.884], "r²SCAN bulk modulus, GPa": 264, "supercell": "128 sites, at least 13.81 Å from their images", "formation energy, eV per atom": {"r²SCAN": -0.33, "PBEsol": -0.37, "RPBE": -0.31, "optB86b-vdW": -0.31}, "r²SCAN mean Bader charges, e": {"Mo": 0.21, "Si": -0.62}, "r²SCAN chemical potentials, in eV from the pure elements'": {"Mo-rich": {"Mo": 0.0, "Si": -1.32}, "Si-rich": {"Mo": -0.44, "Si": 0.0}}}, "values": {"migration barrier, eV": {"r²SCAN": 3.29, "PBEsol": 3.24, "RPBE": 3.0, "optB86b-vdW": 3.08}, "vacancy's formation energy, eV": {"against pure Mo": {"r²SCAN": 2.22, "PBEsol": 2.33, "RPBE": 2.03, "optB86b-vdW": 2.16}, "Mo-rich": {"r²SCAN": 2.22, "PBEsol": 2.33, "RPBE": 2.03, "optB86b-vdW": 2.16}, "Si-rich": {"r²SCAN": 1.78, "PBEsol": 1.83, "RPBE": 1.62, "optB86b-vdW": 1.75}}, "activation energy with equilibrium vacancies, eV": {"Mo-rich": {"r²SCAN": 5.48, "PBEsol": 5.52, "RPBE": 5.0, "optB86b-vdW": 5.2}, "Si-rich": {"r²SCAN": 5.04, "PBEsol": 5.03, "RPBE": 4.59, "optB86b-vdW": 4.79}}, "binding energy of the lowest pair, eV": {"r²SCAN": 0.03, "PBEsol": 0.04, "RPBE": 0.03, "optB86b-vdW": 0.04}, "activation energy at a fixed concentration of vacancies, eV": {"r²SCAN": 3.26, "PBEsol": 3.2, "RPBE": 2.97, "optB86b-vdW": 3.04}, "r²SCAN binding energy of a pair 4.57 Å apart, eV": 0.01, "the path's highest hop that moves the guest": {"in which": "the guest moves 2.07 Å", "its top over the lowest pair, eV": {"r²SCAN": 1.62, "PBEsol": 1.5, "RPBE": 1.43, "optB86b-vdW": 1.45}}, "directions": "That barrier is for travel along [1 0 0] or any equivalent. A vacancy that goes further than 4.6 Å from the guest wasn't tried, and might open more directions at that barrier.", "migration barrier in all three dimensions (an upper bound), eV": {"r²SCAN": 3.53, "PBEsol": 3.44, "RPBE": 3.2, "optB86b-vdW": 3.25}, "agreement": "r²SCAN, PBEsol, RPBE and optB86b-vdW put the migration barrier from 3.00 to 3.29 eV, a spread of 9% of r²SCAN's value."}, "rates": {"about": "Each is log₁₀ of a rate in s⁻¹, as ν exp(−E/kT) with that functional's energy. ν is 4.2 THz, the frequency in a sine-shaped well of the limiting hop's r²SCAN height, length and mass. That leaves out the entropy and the number of equivalent hops, which can add two or more decades, and an error of 0.1 eV is 0.75 decades at 400 °C.", "one pair's passages over the highest saddle": {"100 °C": {"r²SCAN": -31.8, "PBEsol": -31.1, "RPBE": -27.9, "optB86b-vdW": -28.9}, "400 °C": {"r²SCAN": -12.0, "PBEsol": -11.6, "RPBE": -9.9, "optB86b-vdW": -10.4}, "800 °C": {"r²SCAN": -2.8, "PBEsol": -2.6, "RPBE": -1.5, "optB86b-vdW": -1.8}}}, "the lowest form, in r²SCAN": {"form": "The guest is on a site of Mo, 0.19 Å from its centre. Empty site: Mo (2.3 Å from the guest).", "guest's nearest atoms' distances, Å": {"Mo": [2.52, 2.91, 2.91, 2.91, 2.91, 3.06, 3.06, 3.06, 3.06], "Si": [2.63, 2.63, 2.79, 2.79]}, "guest's Bader charge, e": 0.27, "guest's Bader volume, Å³": 17.1, "guest's moment, μB": 0.0, "relaxation volume, Å³": -5.9, "atoms around the guest (x y z from it, Å)": "Mo 2.52 0.00 0.00; Si -1.08 0.00 2.40; Si -1.08 0.00 -2.40; Si 1.39 2.42 0.00; Si 1.39 -2.42 0.00; Mo -1.03 2.44 -1.22; Mo -1.03 -2.44 -1.22; Mo -1.02 2.44 1.22; Mo -1.03 -2.44 1.22; Mo 1.38 -1.22 -2.44; Mo 1.38 1.22 -2.44; Mo 1.38 -1.22 2.44; Mo 1.38 1.22 2.44"}, "the highest saddle, in r²SCAN": {"on a hop in which": "an atom of Mo moves 3.01 Å", "that atom's nearest atoms' distances, Å": {"Si": [2.44, 2.44], "Mo": [2.47, 2.47, 2.53, 2.99, 2.99]}, "guest's nearest atoms' distances, Å": {"Mo": [2.46, 2.48, 2.96, 2.96, 2.97, 2.99, 3.0, 3.02, 3.02, 3.02], "Si": [2.62, 2.71, 2.73, 2.73]}, "guest's Bader charge, e": 0.08, "guest's Bader volume, Å³": 15.6, "guest's moment, μB": 0.0, "relaxation volume, Å³": -1.8, "atoms around the guest (x y z from it, Å)": "Mo -2.46 -0.02 0.01; Mo 2.48 -0.04 -0.01; Si 1.10 -2.37 0.19; Si 1.25 2.41 -0.01; Si -1.21 -0.01 2.45; Si -1.23 -0.02 -2.44; Mo 1.23 1.14 -2.44; Mo -1.20 2.41 -1.22; Mo -1.20 2.43 1.23; Mo 1.24 1.21 2.44; Mo -1.24 -2.44 -1.23; Mo 1.15 -1.35 -2.44; Mo -1.25 -2.45 1.24; Mo 1.23 -1.22 2.48"}, "path": {"about": "Energies here are r²SCAN's with the quicker settings, over form A, which is the lowest with the final ones. These hops can be repeated without end, and each round advances the guest by 2.44 Å along [1 0 0] on average.", "forms": {"A": {"energy, eV": 0.0, "form": "The guest is on a site of Mo, 0.19 Å from its centre. Empty site: Mo (2.3 Å from the guest)."}, "B": {"energy, eV": 0.03, "form": "The guest is on a site of Mo, 0.01 Å from its centre. Empty site: Mo (4.6 Å from the guest)."}, "C": {"energy, eV": 0.03, "form": "The guest is on a site of Mo, 0.03 Å from its centre. Empty site: Mo (4.6 Å from the guest)."}}, "hops": [{"from": "A", "to": "B", "in which": "an atom of Mo moves 3.0 Å", "top, eV": 3.24}, {"from": "B", "to": "C", "in which": "an atom of Mo moves 3.01 Å", "top, eV": 3.24}, {"from": "C", "to": "C", "in which": "an atom of Mo moves 3.0 Å", "top, eV": 3.23}, {"from": "C", "to": "B", "in which": "an atom of Mo moves 3.01 Å", "top, eV": 3.24}, {"from": "B", "to": "A", "in which": "an atom of Mo moves 3.0 Å", "top, eV": 3.24}, {"from": "A", "to": "A", "in which": "the guest moves 2.07 Å", "top, eV": 1.61}]}, "notes_on_the_results": {"doubts": ["A host atom's hop limits the path, and atoms can take wrong sites well under its top. Cycles with two host atoms on wrong sites weren't tried, so the barrier is an upper bound."]}, "run_times": ["r²SCAN relaxation of the perfect supercell, in our DFT code (128 atoms): 153 s on 16 vCPUs (Intel Xeon).", "r²SCAN single points at the full cutoff, on the fine mesh with a search for lower electronic states, and on the coarse mesh, in our DFT code, 13 runs (127 to 128 atoms): 42 to 57 s each on one H100.", "single points in PBEsol, RPBE, optB86b-vdW, in our DFT code, 4 runs (127 to 128 atoms): 12 to 60 s each on one H100.", "relaxations of a reference crystal or molecule in each functional, in our DFT code, 8 runs (1 to 8 atoms): 5 to 21 s each on 8 vCPUs (AMD EPYC).", "a search for forms and paths with the learned potential PET-MAD-S 1.6, which only proposes structures (127 atoms): 1,218 s on 8 vCPUs (AMD EPYC).", "a stretch of the search for the lowest path, which is many r²SCAN relaxations and elastic bands, in our DFT code (127 atoms): 236 s on one H100.", "a search for single sites' forms with the learned potential PET-MAD-S 1.6, which only proposes structures, 2 runs (127 to 128 atoms): 112 to 691 s each on 4 vCPUs (AMD EPYC, Intel Xeon).", "r²SCAN relaxations of one site, in our DFT code, 2 runs (127 to 128 atoms): 131 to 370 s each on 8 vCPUs (AMD EPYC, AMD EPYC 9755)."]}